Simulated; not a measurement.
{"formula": "Tc2C", "space_group": "P6_3/mmc", "property": "plasma frequency and Fermi velocity", "method": {"name": "r²SCAN", "program": "The DFT code and BoltzTraP2 26.3.1", "known_error": "In our tests on 28 metals, its plasma frequencies missed the measured ones by 13% in the median and were mostly too high, most of all in the magnets Fe and FeSn, at 1.7 and 2.6 times the measured."}, "notes": ["BoltzTraP2 interpolated the bands from 1600 irreducible k-points. The sums over the Fermi surface are at 300 K, without spin–orbit coupling. The plasma frequency is Drude's, unscreened. All electrons are taken to have one mean free path λ, which isn't calculated. Correlations that make electrons heavier are left out."], "structure": {"cell": {"a": 2.83, "c": 9.746}, "sites": [["Tc", "4f", "1/3", "2/3", 0.6089], ["C", "2c", "1/3", "2/3", 0.25]], "relaxed_in": "r²SCAN", "starting_structure": "a calculated one from the Open Quantum Materials Database"}, "values": {"plasma_frequency_eV": 6.09, "rms_fermi_velocity_1e5_m_per_s": 7.07, "resistivity_times_mean_free_path_1e-16_ohm_m2": 9.69, "lowest_plasma_frequency_eV": 4.94, "highest_plasma_frequency_eV": 7.91, "resistivity_times_mean_free_path_along_best_axis_1e-16_ohm_m2": 5.99, "resistivity_times_mean_free_path_along_worst_axis_1e-16_ohm_m2": 14.0}, "ground_state": {"method": "r²SCAN", "program": "dft", "energy_above_hull_meV_per_atom": 0, "magnetic_order": "none"}, "notes_on_the_results": {"notes": ["The plasma frequency is 4.94 eV in the ab plane and 7.91 along c, with a root mean square of 6.09. On their own k-mesh, these sums have 0.32 states per eV and atom at the Fermi level.", "The resistivity times λ is 14.0 × 10⁻¹⁶ Ω m² in the ab plane and 5.99 along c, with a harmonic mean of 9.69."]}, "run_times": {"this_property": ["r²SCAN single point with band energies, 5 runs (6 atoms, 784 k-points): from 11 s (bands at 90 k-points) to 21 s (bands at 320 k-points) on 4 vCPUs (Intel Xeon), summing to 86 s.", "r²SCAN single point with band energies, 2 runs (6 atoms, 784 k-points): 6 s (bands at 612 k-points) and 14 s (bands at 1,600 k-points) on 16 vCPUs (Intel Xeon).", "BoltzTraP2, band interpolation and Boltzmann transport, 4 runs (6 atoms): from 18 s (7 bands, 90 irreducible k-points) to 37 s (8 bands, 1,600 irreducible k-points) on 4 vCPUs (AMD EPYC), summing to 1.7 min.", "Together these used 18 vCPU-minutes."]}}